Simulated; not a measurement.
{"material": "amorphous Sc₀.₈Y₀.₂O₁.₅ on InGaAs₂", "family": "amorphous insulators on silicon, germanium and other cubic channels", "design": {"channel": "InGaAs2", "host": "Sc", "guest": "Y", "share": 0.2, "nitrogen": 0}, "what": "one cell of amorphous Sc₀.₈Y₀.₂O₁.₅", "formula": "Sc32Y8O60", "method": "Quenched from the melt with the learned potential PET-MAD, which also gave the vibrations, and relaxed with its cell in r²SCAN (our DFT code). The gap with vibrations is from one snapshot, so its difference from the gap at rest is noisy. A gap is at Γ. It passes over one filled level for every 20 anions, and up to as many empty ones that are spread over fewer than ten atoms. The optical permittivity is from r²SCAN in VASP.", "check_against_measurements": {"summary": "This method failed its check, against internal photoemission from one group on 12 channels and photoemission from seven groups on silicon. Between channels, a change in the insulator's conduction edge over the channel's valence edge was 0.68 eV off (root mean square), where 0.5 was allowed and predicting no change gives 0.70. A change of insulator was 0.69 eV off for electrons, against 0.64, and 0.87 for holes, against 0.92. Without silica, both were about twice as far off as predicting no change. Against internal photoemission, the conduction edges of insulators other than silica lay 0.5 eV too low on silicon, on average, and 0.5 eV too high on germanium. Barriers for holes were 0.7 eV too high on average, and Al₂O₃'s and HfO₂'s on silicon 0.9 to 2.3 eV too high. Nine of the alloy channels weren't compared, SiGe among them. The channel's gap, which the barrier for electrons subtracts, is unchecked, as are the density, the permittivity and the bonds.", "properties": {}}, "caveats": ["By our own rule, a cell is partly crystallised if its cations' strongest Bragg peak is over half a perfect crystal's. Glassy ones have 0.15 to 0.4 of it, and some lie between.", "The hybrid's gaps of these glasses can miss those of real films by about 2 eV either way. Silica's is 9.9 eV against a measured 8.9 (Afanas'ev and Stesmans, 2000)."], "quench_ps": 14.1, "partly_crystallised": false, "gap_ev": {"r2scan": 4.398, "hse06": 5.515, "dielectric_dependent_pbe0": 6.259, "dielectric_dependent_pbe0_with_vibrations": 6.122}, "cations": {"Sc": {"anions_around": 5.781, "median_bond_angstrom": 2.097}, "Y": {"anions_around": 6.375, "median_bond_angstrom": 2.288}}, "largest_force_left_ev_angstrom": 0.039, "structure_from_learned_potential": {"lattice_angstrom": [[10.961, 0.0, 0.0], [0.0, 10.961, 0.0], [0.0, 0.0, 10.961]], "sites_fractional": [["O", 0.2567, 0.5154, 0.4394], ["Sc", 0.3502, 0.9001, 0.7552], ["O", 0.0593, 0.5428, 0.6077], ["O", 0.2659, 0.4744, 0.1526], ["Sc", 0.6149, 0.5717, 0.0953], ["Sc", 0.3878, 0.5643, 0.2781], ["O", 0.2748, 0.1816, 0.8316], ["Sc", 0.0938, 0.4338, 0.4571], ["O", 0.5125, 0.4357, 0.1838], ["O", 0.5564, 0.3782, 0.6716], ["Sc", 0.8617, 0.214, 0.7855], ["O", 0.9581, 0.4232, 0.1389], ["Y", 0.8346, 0.4632, 0.3191], ["O", 0.8277, 0.2457, 0.6043], ["O", 0.7014, 0.4273, 0.9975], ["Sc", 0.6735, 0.2332, 0.0182], ["Sc", 0.8771, 0.0129, 0.9981], ["Sc", 0.3467, 0.6212, 0.8356], ["O", 0.2718, 0.9333, 0.1047], ["Sc", 0.6438, 0.0235, 0.805], ["O", 0.6791, 0.3424, 0.4346], ["O", 0.7416, 0.2343, 0.2024], ["Y", 0.9406, 0.2294, 0.1872], ["Sc", 0.3815, 0.3385, 0.0851], ["O", 0.5681, 0.8684, 0.3321], ["O", 0.461, 0.0394, 0.8557], ["O", 0.2634, 0.1874, 0.0924], ["O", 0.3429, 0.7324, 0.6804], ["O", 0.8699, 0.2278, 0.9809], ["Y", 0.6574, 0.7014, 0.3813], ["Y", 0.7807, 0.708, 0.8228], ["O", 0.066, 0.0298, 0.5637], ["Sc", 0.4591, 0.2175, 0.7643], ["O", 0.0636, 0.6941, 0.1349], ["O", 0.9081, 0.6047, 0.96], ["O", 0.7494, 0.6145, 0.2219], ["O", 0.7049, 0.7284, 0.0169], ["O", 0.4872, 0.6863, 0.168], ["O", 0.0436, 0.1148, 0.3226], ["Sc", 0.4173, 0.115, 0.4727], ["Sc", 0.2276, 0.635, 0.5827], ["Sc", 0.118, 0.7089, 0.3098], ["Sc", 0.9717, 0.1786, 0.4891], ["O", 0.5714, 0.0953, 0.6327], ["O", 0.5131, 0.5951, 0.9214], ["O", 0.3554, 0.232, 0.6104], ["Sc", 0.692, 0.1588, 0.5091], ["O", 0.9504, 0.8523, 0.9464], ["Sc", 0.9214, 0.9411, 0.338], ["Sc", 0.1971, 0.1449, 0.671], ["O", 0.7866, 0.5616, 0.4944], ["O", 0.4526, 0.3377, 0.9171], ["O", 0.2963, 0.7266, 0.314], ["O", 0.4096, 0.2865, 0.3832], ["O", 0.1768, 0.9182, 0.8077], ["O", 0.0959, 0.8906, 0.3016], ["O", 0.1901, 0.6216, 0.9247], ["Sc", 0.5688, 0.2875, 0.2922], ["Sc", 0.1772, 0.05, 0.2104], ["O", 0.7137, 0.543, 0.7465], ["O", 0.5754, 0.1171, 0.3717], ["O", 0.6962, 0.0471, 0.0057], ["Sc", 0.096, 0.4195, 0.7417], ["O", 0.8274, 0.0691, 0.4281], ["O", 0.3134, 0.0112, 0.3466], ["Y", 0.6527, 0.0141, 0.2126], ["O", 0.9019, 0.7689, 0.6801], ["Sc", 0.5922, 0.4441, 0.8442], ["Y", 0.4154, 0.4163, 0.5349], ["O", 0.5069, 0.9307, 0.1003], ["Y", 0.1616, 0.8131, 0.9826], ["O", 0.0043, 0.5725, 0.3698], ["O", 0.3634, 0.7966, 0.9116], ["O", 0.8408, 0.9282, 0.1734], ["Sc", 0.8756, 0.7278, 0.0918], ["O", 0.0396, 0.1462, 0.7893], ["O", 0.8299, 0.0258, 0.8001], ["Sc", 0.8867, 0.4259, 0.9605], ["O", 0.8507, 0.7911, 0.4082], ["Sc", 0.4092, 0.8508, 0.2407], ["O", 0.1012, 0.379, 0.9335], ["O", 0.6201, 0.8422, 0.814], ["O", 0.3094, 0.9991, 0.5953], ["O", 0.1168, 0.7642, 0.5069], ["O", 0.1044, 0.2948, 0.5905], ["Sc", 0.537, 0.7957, 0.9723], ["Sc", 0.1166, 0.5214, 0.0612], ["Sc", 0.9343, 0.6769, 0.5274], ["Sc", 0.3986, 0.0617, 0.0286], ["O", 0.5109, 0.1887, 0.1201], ["Sc", 0.7355, 0.4242, 0.6073], ["O", 0.9138, 0.3932, 0.7782], ["O", 0.2818, 0.4954, 0.7032], ["O", 0.6631, 0.2263, 0.8307], ["O", 0.9644, 0.3269, 0.3791], ["Y", 0.994, 0.9338, 0.7336], ["Sc", 0.1336, 0.1971, 0.9437], ["O", 0.0413, 0.0842, 0.0722], ["Sc", 0.1908, 0.9304, 0.468], ["O", 0.5069, 0.5689, 0.4204]]}, "structure_after_r2scan": {"lattice_angstrom": [[10.927, -0.159, 0.101], [-0.159, 11.082, 0.028], [0.101, 0.028, 10.872]], "sites_fractional": [["O", 0.2636, 0.5046, 0.4345], ["Sc", 0.3526, 0.9035, 0.7524], ["O", 0.0675, 0.5437, 0.6052], ["O", 0.2659, 0.471, 0.1504], ["Sc", 0.6134, 0.5722, 0.0982], ["Sc", 0.3841, 0.5625, 0.2786], ["O", 0.277, 0.1808, 0.8297], ["Sc", 0.0958, 0.4332, 0.4543], ["O", 0.5116, 0.4369, 0.1892], ["O", 0.5587, 0.3754, 0.6752], ["Sc", 0.8638, 0.2139, 0.7871], ["O", 0.9565, 0.4278, 0.136], ["Y", 0.8365, 0.4657, 0.3202], ["O", 0.8298, 0.2455, 0.6041], ["O", 0.6974, 0.4284, 0.9988], ["Sc", 0.6724, 0.2335, 0.0172], ["Sc", 0.8758, 0.0119, 0.9995], ["Sc", 0.3463, 0.6266, 0.8284], ["O", 0.265, 0.9327, 0.1019], ["Sc", 0.6441, 0.0225, 0.8084], ["O", 0.678, 0.343, 0.4378], ["O", 0.7417, 0.2332, 0.2031], ["Y", 0.9399, 0.234, 0.1845], ["Sc", 0.3823, 0.3352, 0.0907], ["O", 0.5686, 0.8623, 0.3327], ["O", 0.4598, 0.0393, 0.8578], ["O", 0.2633, 0.1854, 0.0931], ["O", 0.3455, 0.7388, 0.6732], ["O", 0.8683, 0.2339, 0.9804], ["Y", 0.6615, 0.7019, 0.3895], ["Y", 0.775, 0.7103, 0.825], ["O", 0.0664, 0.0317, 0.5619], ["Sc", 0.4637, 0.214, 0.7632], ["O", 0.0621, 0.6938, 0.1315], ["O", 0.8998, 0.6086, 0.9591], ["O", 0.7477, 0.6146, 0.2247], ["O", 0.7011, 0.731, 0.0214], ["O", 0.479, 0.6865, 0.1612], ["O", 0.0395, 0.1172, 0.3196], ["Sc", 0.4147, 0.1152, 0.4677], ["Sc", 0.2392, 0.6363, 0.5687], ["Sc", 0.1108, 0.7156, 0.3072], ["Sc", 0.9725, 0.179, 0.488], ["O", 0.5719, 0.0927, 0.6374], ["O", 0.5094, 0.5956, 0.9195], ["O", 0.3598, 0.2311, 0.6093], ["Sc", 0.6918, 0.1595, 0.5114], ["O", 0.948, 0.8537, 0.9461], ["Sc", 0.9185, 0.9435, 0.3397], ["Sc", 0.1985, 0.1459, 0.6698], ["O", 0.7902, 0.5593, 0.4982], ["O", 0.4577, 0.3284, 0.9225], ["O", 0.291, 0.7221, 0.3215], ["O", 0.4095, 0.2823, 0.3796], ["O", 0.1773, 0.9198, 0.8047], ["O", 0.0932, 0.895, 0.3042], ["O", 0.1864, 0.6205, 0.917], ["Sc", 0.5719, 0.2865, 0.2919], ["Sc", 0.1733, 0.0498, 0.2086], ["O", 0.7176, 0.5413, 0.7505], ["O", 0.5757, 0.1164, 0.3735], ["O", 0.6949, 0.0485, 0.0075], ["Sc", 0.1014, 0.4216, 0.7389], ["O", 0.825, 0.0663, 0.4337], ["O", 0.3135, 0.0084, 0.3436], ["Y", 0.6505, 0.0141, 0.2137], ["O", 0.9001, 0.7702, 0.6804], ["Sc", 0.5872, 0.4474, 0.847], ["Y", 0.4201, 0.4127, 0.5342], ["O", 0.5021, 0.9309, 0.1031], ["Y", 0.1601, 0.8109, 0.9774], ["O", 0.0085, 0.5713, 0.3694], ["O", 0.361, 0.7965, 0.9088], ["O", 0.8371, 0.9305, 0.1755], ["Sc", 0.8728, 0.7282, 0.0924], ["O", 0.0408, 0.1474, 0.7902], ["O", 0.8306, 0.0257, 0.8022], ["Sc", 0.8829, 0.4309, 0.957], ["O", 0.8607, 0.7854, 0.4069], ["Sc", 0.4078, 0.8478, 0.2453], ["O", 0.1039, 0.3796, 0.9309], ["O", 0.6176, 0.8424, 0.8175], ["O", 0.3088, 0.0011, 0.5943], ["O", 0.1193, 0.7626, 0.5084], ["O", 0.1076, 0.2965, 0.5892], ["Sc", 0.531, 0.7927, 0.979], ["Sc", 0.1187, 0.5197, 0.0599], ["Sc", 0.9402, 0.674, 0.5327], ["Sc", 0.3972, 0.0611, 0.0314], ["O", 0.5108, 0.188, 0.1246], ["Sc", 0.7414, 0.4209, 0.6138], ["O", 0.916, 0.3943, 0.7745], ["O", 0.2904, 0.4998, 0.6956], ["O", 0.6677, 0.2218, 0.83], ["O", 0.9635, 0.3274, 0.3769], ["Y", 0.9931, 0.9344, 0.7354], ["Sc", 0.1352, 0.1995, 0.9423], ["O", 0.0375, 0.0878, 0.0703], ["Sc", 0.1896, 0.9294, 0.4704], ["O", 0.5068, 0.5717, 0.4205]]}, "run_times": ["r²SCAN and HSE06 on the channel's crystal in our DFT code (8 atoms): 279 s on 16 vCPUs (AMD EPYC).", "melt, quench and vibrations of the glass with PET-MAD, 6 runs (100 atoms): 1,062 to 2,041 s each on 4 vCPUs (AMD EPYC, Intel Xeon).", "r²SCAN relaxation of the glass in our DFT code, 6 runs (100 atoms): 71 to 405 s each on 16 vCPUs (AMD EPYC, Intel Xeon).", "levels of the glass in our DFT code, once with HSE06 and twice with dielectric-dependent PBE0, 6 runs (100 atoms): 217 to 459 s each on 16 vCPUs (AMD EPYC, Intel Xeon).", "melt and quench of the insulator on the channel with PET-MAD, 10 runs (250 atoms): 659 to 1,429 s each on 16 vCPUs (AMD EPYC, Intel Xeon).", "r²SCAN relaxation of the stack in our DFT code, 10 runs (250 atoms): 231 to 443 s each on 16 vCPUs (AMD EPYC, Intel Xeon)."]}